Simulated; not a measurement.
{"formula": "CuHg2AlSe4", "space_group": "I-4", "property": "self-trapping of a carrier as a small polaron", "of": {"carrier": "electron"}, "method": {"name": "r²SCAN+rVV10 supercell at one k-point, searched from several distortions in PBEsol, with the carrier's self-interaction avoided by taking its energy from an orbital of the distorted, neutral cell and its forces from a run with a twentieth of it", "program": "VASP 6.6.1, with our DFT code for the permittivities", "known_error": "In 34 cases in oxides and halides, of which only three were free holes, it agreed with measurement on whether a carrier traps itself."}, "notes": ["A starting distortion around a single atom was calculated for Hg, and for no other element.", "Only a few of the crystal's bonds and sites were distorted, so a trap elsewhere isn't ruled out.", "The values leave out spin–orbit coupling.", "The remaining notes are on the crystal's structure and ground state.", "r²SCAN+rVV10 puts Cu's and Ag's filled d levels too high, so such a compound's gap is typically 0.6 to 1.1 eV too narrow, and can close."], "structure": {"cell": {"a": 5.887, "c": 11.466}, "sites": [["Cu", "2a", 0, 0, 0], ["Hg", "2b", 0, 0, 0.5], ["Hg", "2c", 0, 0.5, 0.25], ["Al", "2d", 0, 0.5, 0.75], ["Se", "8g", 0.21, 0.2506, 0.8758]], "relaxed_in": "r²SCAN+rVV10", "starting_structure": "a calculated one from the Alexandria database"}, "values": {"trapping_energy_eV": 0.0}, "ground_state": {"method": "r²SCAN+rVV10", "program": "our DFT code", "energy_above_hull_meV_per_atom": 7, "magnetic_order": "none"}, "notes_on_the_results": {"notes": ["The supercell has 48 atoms, and its images lie 10.9 Å apart. In that cell, at one mean-value k-point, away from Γ, VASP relaxed three starting distortions with PBEsol, in which none bound the electron, and then the likeliest of them with r²SCAN+rVV10. In r²SCAN+rVV10, at that k-point, the undistorted cell's lowest empty orbital is 56% on Se, 29% on Hg and 11% on Cu, counting only what lies within spheres about the atoms, which would miss much of it if it is s-like.", "No self-trapped electron was found. From the likeliest starting structure it spread too far to count as localised in both functionals, even when the forces that it exerts on the atoms were artificially increased. So the trapping energy is given as 0. A large polaron, wider than the cell, isn't ruled out."]}, "run_times": {"this_property": ["Our DFT code, r²SCAN single point, 2 runs (8 atoms): 8 s (4×4×4 k-mesh) and 17 s (200 k-points) on 4 vCPUs (AMD EPYC).", "Our DFT code, r²SCAN single point with band energies, 3 runs (8 atoms, 128 k-points): from 13 s (bands at 3 k-points) to 29 s (bands at 97 k-points) on 4 vCPUs (AMD EPYC), summing to 55 s.", "Our DFT code, r²SCAN DFPT permittivity and Born charges with their ground state (8 atoms, 4×4×4 k-mesh): 3.1 min on 16 vCPUs (AMD EPYC).", "Our DFT code, r²SCAN DFPT Γ-point phonons with their ground state (8 atoms, 4×4×4 k-mesh): 12 min on 16 vCPUs (AMD EPYC).", "pydefect, finite-size charge corrections: 2 s on 4 vCPUs (Intel Xeon)."]}}